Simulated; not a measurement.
{"fragment": "SiH2SiH2", "formula": "Si2H4", "covered_by": "PF3*, 3 in the cell, or 2.9 a nm²", "face": "δ-Ni₂Si(100)", "about": "Part of a network of reactions for the thermal atomic layer deposition of Ni2Si on itself. The slab was cut from the crystal at rev-vdW-DF2's lattice (a = 5.016, b = 3.715, c = 7.040 Å), and is 6.9 Å thick, with its lowest 44% of atoms held and Ni outermost. In rev-vdW-DF2 it had the lowest surface energy, by only 1 to 3%, of 57 endings of 9 low-index faces that aren't polar, each in its smallest cell, at chemical potentials midway between those of the film's equilibria with its two neighbouring solids. In rev-vdW-DF2's tests of this slab with Cl, CO and an adatom, a finer k-mesh than the energies' moved an energy of adsorption by up to 0.007 eV (0.5%), a wider cell (where the site was the same) by 0.009 eV (0.7%), and more held layers by 0.07 eV (5.0%), where the percentages are of those energies' mean size. The film is taken to be this form of the crystal, though it may grow in another, or be amorphous.", "method": "Plane-wave PAW DFT in our DFT code. rev-vdW-DF2 made the structures and vibrations, from starts that learned potentials proposed, and r²SCAN+rVV10, optB88-vdW and RPBE are single points on those structures. optB88-vdW is close kin to rev-vdW-DF2, so their agreement shows little. RPBE has no dispersion, so it binds large fragments too weakly, to the slab and to each other. A star marks what is adsorbed. Energies are electronic, with no zero-point energy unless they say so. PET-MAD ran with D3 dispersion. The slab is Ni48Si24, with its lowest 32 atoms held, in a cell of 1.05 nm² by 22.5 Å, with a dipole correction. Its k-mesh is 2×2 shifted for structures and 3×3 for energies, which are extrapolated from a Gaussian smearing of 0.2 eV. Each energy had a search for lower electronic states. rev-vdW-DF2's also tested for a magnet, and the other methods have spin only where it found one. In a bond or a structure the slab's atoms are marked (s) and the layer's (l), and z is from the slab's highest atom under the layer alone. Atoms count as bonded within 1.22 times the sum of their covalent radii plus 0.1 Å, and hollows of different stacking aren't told apart. Wavenumbers are with the slab held still, so by the reduced mass the stretch of a bond to one of its atoms is too low, by up to about half where that atom is much the lighter. The layer is held still too, so the stretch of a heavy atom's bond to one of its light atoms can be several times too low. The layer's copies are spectators, and whatever the equation names is added to them. Every structure has that same count, which stay whole on the slab but are arranged anew, and its energy is taken against the layer alone, as its own search arranged it, which needn't be the lowest way. What is added can squeeze the spectators into the rest of a small cell, which can cost more than on a wide face at this coverage. Only a metal atom that is added, bare or in a complex, may bond to spectators, and not if one of its ligands is their like. Any other bond to one counts as another species, and so as another step. Whether such a layer would form, or last at a process's temperature, isn't tested here.", "the_layer_alone_in_rev-vdW-DF2": {"copies_by_their_bonds": {"P to 1 Ni": 3}}, "known_errors": ["Against 9 binding energies of H, O and small molecules on Ru, Rh and Ir, derived from measurements, the mean absolute error was 0.33 eV (29% of the mean size) in rev-vdW-DF2, 0.49 (43%) in r²SCAN+rVV10, 0.33 (29%) in optB88-vdW and 0.29 (25%) in RPBE. In rev-vdW-DF2, all of them were too strong. RPBE's error is mostly that of NH₃ and two alkanes, which it binds too weakly or not at all. In rev-vdW-DF2, 7 differences between them of over 0.2 eV (0.61 on average) were 25% off, and 100% had the right sign. So rev-vdW-DF2 missed our pass mark (0.2 eV and 25%, with differences under 50% off and 85% right in sign). Trends between faces are barely tested. No measured case had a halogen, a precursor or a large ligand, or was on Mo or a compound.", "That check is of clean faces. Among spectators only two values were checked, water's binding among O on Ru and CO's barrier to burning among O on Rh (with 0.44 of a layer, against the measured 0.5), and the mean absolute error was 0.18 eV (20% of the mean size) in rev-vdW-DF2, 0.33 (37%) in r²SCAN+rVV10, 0.18 (21%) in optB88-vdW and 0.27 (30%) in RPBE. These are too few for a pass.", "A lower arrangement may exist. A fragment that is no step's reactant has seldom had such a start.", "Of 161 random states and tops on covered faces, a search twice as long from another seed found one lower by over 0.1 eV for 29 (18%), by 1.12 eV at most, and only a higher one for 25. It found one for 1 of the 2 that had none.", "In 14 random cases with no spin in the narrower cells, VASP's r²SCAN+rVV10 gave the saddles' heights over their two ends within 0.008 eV of this program's on average (1.0% of their mean size), and 0.04 eV at worst."], "search": "The learned potential PET-MAD relaxed 64 starts, and then 32 changes to the lowest. Some were set aside, as it broke up (7 starts); a spectator broke up (1 start). Another learned potential relaxed the lowest again. DFT relaxed 5 of the proposed structures.", "reaction": "2 SiH4(g) → SiH2SiH2* + 2 H2(g)", "its_energy_eV": {"covered": {"rev-vdW-DF2": -2.24, "r²SCAN+rVV10": -2.44, "optB88-vdW": -2.08, "RPBE": -1.16, "range": "1.28 eV, 65% of their mean size (0.36 eV without RPBE)", "signs": "agree"}, "clean": {"rev-vdW-DF2": -2.52, "r²SCAN+rVV10": -2.8, "optB88-vdW": -2.24, "RPBE": -1.68}}, "rise_from_the_clean_face_eV": {"rev-vdW-DF2": 0.27, "r²SCAN+rVV10": 0.36, "optB88-vdW": 0.17, "RPBE": 0.52, "range": "0.35 eV, 106% of their mean size (0.19 eV without RPBE)", "signs": "agree"}, "in_rev-vdW-DF2": {"bonded": "Si to 2 Ni and 1 Si (×2); H to 1 Ni (×2)", "bonded_on_the_clean_face": "Si to 2 Ni and 1 Si (×2); H to 1 Ni (×2)", "bonds_to_the_slab_Å": {"Si1–Ni(s)": [2.31, 2.32], "Si1–Si(s)": [2.86], "H2–Ni(s)": [1.62], "Si4–Ni(s)": [2.31, 2.31], "Si4–Si(s)": [2.86], "H5–Ni(s)": [1.62]}, "own_bonds_Å": {"Si1–H2": 1.68, "Si1–H3": 1.5, "Si1–Si4": 2.37, "Si4–H5": 1.67, "Si4–H6": 1.5}, "bader_charge_e": 0.29, "bader_charges_e": {"Si1": 1.24, "H2": -0.49, "H3": -0.6, "Si4": 1.24, "H5": -0.48, "H6": -0.61}, "work_function_eV": {"the_layer_alone": 5.45, "with_it": 5.29}, "wavenumbers_cm-1": "142 165 197 279 306 399 442 445 537 573 639 667 1165 1172 1499 1511 2101 2108", "to_the_nearest_spectators_Å": ["H3–F(l) 3.10", "Si1–F(l) 3.57", "Si4–F(l) 3.59"], "structure_Å": "Si1 0.00 0.00 1.43; H2 -1.40 -0.92 1.56; H3 -0.17 0.90 2.62; Si4 1.71 -1.65 1.43; H5 0.85 -3.08 1.54; H6 2.61 -1.79 2.62; Si(s) 0.55 -1.14 -1.14; Ni(s) 0.07 1.05 -0.63; Ni(s) -1.62 -0.78 -0.03; Ni(s) 2.75 -1.51 -0.63; Ni(s) 1.02 -3.28 -0.05; F(l) -0.94 3.89 2.42; F(l) -3.11 0.92 2.92; F(l) 2.56 -4.86 2.77"}, "run_times": ["a search for a fragment's layers with the learned potential PET-MAD (120 atoms): 4,139 s on 16 vCPUs (AMD EPYC).", "anneals by molecular dynamics, and relaxations with a learned potential, and not DFT (84 atoms): 119 s on one shared H100.", "relaxations with a learned potential, and not DFT, 2 runs (84 to 90 atoms): 1 s each on one shared H100.", "rev-vdW-DF2 relaxation of a slab in our DFT code, 10 runs (84 to 90 atoms): 49 to 198 s each on 16 vCPUs (AMD EPYC, Intel Xeon).", "rev-vdW-DF2 single point on a slab in our DFT code, with a search for lower electronic states, 3 runs (84 to 90 atoms): 38 to 782 s each on 16 vCPUs (AMD EPYC, Intel Xeon).", "a search for a fragment's poses with the learned potential PET-MAD (78 atoms): 183 s on 16 vCPUs (AMD EPYC).", "a search for a fragment's poses among spectators with the learned potential PET-MAD (90 atoms): 368 s on 16 vCPUs (AMD EPYC).", "r²SCAN+rVV10 single point on a slab in our DFT code, with a search for lower electronic states, 2 runs (84 to 90 atoms): 178 to 224 s each on 16 vCPUs (AMD EPYC, Intel Xeon).", "optB88-vdW single point on a slab in our DFT code, with a search for lower electronic states, 2 runs (84 to 90 atoms): 42 to 66 s each on 16 vCPUs (AMD EPYC).", "RPBE single point on a slab in our DFT code, with a search for lower electronic states, 2 runs (84 to 90 atoms): 35 to 46 s each on 16 vCPUs (AMD EPYC).", "rev-vdW-DF2 force constants of an adsorbate by finite differences in our DFT code (90 atoms): 585 s on 16 vCPUs (Intel Xeon)."]}